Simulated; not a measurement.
{"formula": "Mo2B", "space_group": "I4/mcm", "property": "phonon-limited electrical resistivity", "method": {"name": "An attempt at harmonic phonons and their coupling to the electrons by linear response in r²SCAN, without spin–orbit coupling", "program": "dft", "known_error": "In our tests, several metals that have been made had an imaginary phonon in PBEsol, and of the 48 that didn't, three had one in r²SCAN."}, "caution": "The crystal's structure or ground state is in some doubt; see the notes after the results.", "structure": {"cell": {"a": 5.539, "c": 4.749}, "sites": [["Mo", "8h", 0.1695, 0.6695, 0], ["B", "4a", 0, 0, 0.25]], "relaxed_in": "r²SCAN", "starting_structure": "a measured one from the Crystallography Open Database"}, "values": {"resistivity_300K_microohm_cm": null}, "ground_state": {"method": "r²SCAN", "program": "dft", "energy_above_hull_meV_per_atom": 24, "magnetic_order": "none"}, "notes_on_the_results": {"notes": ["No value is given. In r²SCAN it has an imaginary harmonic phonon, of 16.3i meV at Γ. The crystal may distort, or be held by its atoms' own motion, or the functional may be wrong. In that phonon, B has 90% of the atoms' mean square displacement. That displacement is 90% along c. Of the mean square motion between B and its nearest neighbours (B and Mo), 53% is along the bonds and the rest across them. The run stops at the first phonon past about 2.5i meV, so any that it hadn't reached may be more strongly imaginary.", "The remaining notes are on the crystal's structure and ground state.", "Learned potentials relaxed some other structures of this formula and put them higher, and DFT didn't calculate them, so one may still be lower."]}, "run_times": {"this_property": ["r²SCAN single point, 2 runs (6 atoms): 5 s (5×5×5 k-mesh) and 11 s (11×11×11 k-mesh) on 4 vCPUs (AMD EPYC).", "r²SCAN relaxation (6 atoms, 8×8×8 k-mesh, 5 steps): 12 s on 4 vCPUs (AMD EPYC).", "r²SCAN relaxation (6 atoms, 11×11×11 k-mesh, 4 steps): 6 s on 16 vCPUs (AMD EPYC).", "r²SCAN DFPT electron–phonon coupling with its ground state, Boltzmann resistivity and Eliashberg equations, stopped early after an imaginary phonon (6 atoms, 6×6×6 k-mesh, 3×3×3 q-mesh): 43 s on 16 vCPUs (AMD EPYC).", "Together these used 15 vCPU-minutes."]}}